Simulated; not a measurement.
{"formula": "Yb2PdWO6", "space_group": "C2/m", "property": "band gap", "method": {"name": "HSE06, without phonons or spin–orbit coupling", "program": "dft"}, "notes": ["HSE06 exaggerates a metal's splitting of the spins, and can make a half-metal of one that really has no such gap, or no moments.", "The calculation keeps the crystal's symmetry, so it could miss a gap that needs orbitals or charges to order, or atoms to pair.", "Spin–orbit coupling, which is left out, can open a gap in a partly filled 4d or 5d shell.", "The remaining notes are on the crystal's structure and ground state.", "r²SCAN binds trivalent Yb too weakly, by about 0.6 eV for each Yb atom beyond its usual error, and divalent YbCl₂ by 0.4, in our tests against measurement. It also puts Yb's filled 4f levels too high, which narrows the gap of a compound of divalent Yb or closes it.", "r²SCAN+U can choose the wrong magnetic order, or give one to a crystal that really has none."], "caution": "Some of these results are doubtful; see the notes after them.", "structure": {"cell": {"a": 10.052, "b": 5.398, "c": 5.175, "beta": 112.12}, "sites": [["Yb", "4i", 0.2357, 0, 0.7136], ["Pd", "2a", 0, 0, 0], ["W", "2d", 0, 0.5, 0.5], ["O", "4i", 0.3328, 0, 0.1704], ["O", "8j", 0.0935, 0.2532, 0.353]], "relaxed_in": "r²SCAN+U (U = 3 eV on W)", "starting_structure": "a calculated one from the Alexandria database"}, "values": {"band_gap_eV": 0.0, "gap_of_one_spin_eV": 2.16, "sizes_of_the_largest_moments_within_atomic_spheres_μB": {"Pd": 0.71, "Yb": 0.57}}, "ground_state": {"method": "r²SCAN+U", "program": "dft", "energy_above_hull_meV_per_atom": 244, "band_gap_eV": 0.0, "band_gap_with_spin_orbit_eV": 0.0, "magnetic_order": "ferromagnetic", "kind_of_order_is_decided_in_this_method": false}, "notes_on_the_results": {"notes": ["The bands touch, cross or nearly do, so any gap is under 0.05 eV.", "The band edges aren't followed once the gap has closed, so how far the bands overlap or have crossed is unknown.", "It is a half-metal in HSE06: the majority spin has a gap of 2.16 eV, with the Fermi level about 1.6 eV above the gap's lower edge.", "In r²SCAN+U it is a half-metal too.", "The remaining notes are on the crystal's structure and ground state.", "The magnetic order is undecided, since the lowest states are too close to rank with confidence.", "The crystal comes out as a metal with its U, which suits insulators: a U favours moments, and an order of charges or orbitals that would open a gap can be missed."], "on_the_method": {"known_error": "In our tests HSE06 and r²SCAN disagreed on which magnets are half-metals, as on Co₂MnSi and Co₂FeSi, and we have no test of one spin's gap against measurement."}}, "run_times": {"this_property": ["HSE06 single point with band energies, 2 runs (10 atoms, 135 k-points, bands at 12 k-points, spin-polarised): 7.0 to 9.1 min each on 16 vCPUs (Intel Xeon).", "PBEsol+U single point, 2 runs (10 atoms, 24 k-points, spin-polarised): 14 to 17 s each on 4 vCPUs (Intel Xeon).", "PBEsol+U search for the lowest filling of the orbitals (10 atoms, 24 k-points, spin-polarised, light settings): 48 s on 4 vCPUs (Intel Xeon).", "Together these used 4.4 vCPU-hours."]}}